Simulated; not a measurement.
{"formula": "Ba2GdInSe5", "space_group": "Cmc2_1", "property": "band gap and magnetic moments under pressure", "method": {"name": "r²SCAN+rVV10, from cells of slightly less and more volume with the shape and atoms relaxed, at 0 K", "program": "dft", "known_error": "In our tests of r²SCAN on nine mostly stiff crystals without moments, the gap's dE/d ln V was on average 1.0 eV from the measured one and its dE/dP 7 meV per GPa, though a soft crystal's error per GPa can be many times that, and those tests say nothing of a magnet's slopes."}, "notes": ["The remaining notes are on the crystal's structure and ground state.", "The gap in r²SCAN+rVV10 is typically 20 to 30% too narrow, by our tests.", "r²SCAN+rVV10 can choose the wrong magnetic order, or give one to a crystal that really has none."], "caution": "Some of these results are doubtful; see the notes after them.", "values": {"gap_slope_with_pressure_meV_per_GPa": -16.7, "gap_slope_with_log_volume_eV": 0.66, "least_direct_gap_slope_with_log_volume_eV": 0.66, "log_moment_slope_with_log_volume": 0.01, "hydrostatic_bulk_modulus_GPa": 39.4}, "structure": {"cell": {"a": 4.289, "b": 18.856, "c": 13.31}, "sites": [["Ba", "4a", 0, 0.1169, 0], ["Ba", "4a", 0, 0.1318, 0.3677], ["Gd", "4a", 0, 0.2106, 0.6645], ["In", "4a", 0, 0.4483, 0.2447], ["Se", "4a", 0, 0.049, 0.6316], ["Se", "4a", 0, 0.291, 0.0228], ["Se", "4a", 0, 0.3136, 0.3144], ["Se", "4a", 0, 0.3576, 0.6813], ["Se", "4a", 0, 0.4949, 0.9164]], "relaxed_in": "r²SCAN+rVV10", "starting_structure": "a measured one from the Crystallography Open Database"}, "ground_state": {"method": "r²SCAN+rVV10", "program": "dft", "energy_above_hull_meV_per_atom": 0, "band_gap_eV": 1.55, "magnetic_order": "antiferromagnetic"}, "notes_on_the_results": {"notes": ["With 2% less and more volume (steps of 0.02 in ln V), and the shape and atoms relaxed, in the same magnetic order, the pressure changes by +0.82 and −0.75 GPa, which is a bulk modulus of 39.4 GPa. Each 1% of volume changes a by 0.20%, b by 0.48% and c by 0.32%.", "The r²SCAN+rVV10 gap changes by −12 meV when squeezed and by +14 meV when stretched, so dE/d ln V is 0.66 eV and dE/dP is −16.7 meV per GPa.", "The gap stays direct, so the least direct gap has nearly the same slope.", "The integral of the spin density's size, which is 0.80 μB per atom, changes by −0.01% when squeezed and by +0.01% when stretched, so d ln m/d ln V is 0.01.", "A slope of under 1 eV in the volume is within the method's error, so even its sign is unsure."]}, "run_times": {"this_property": ["r²SCAN+rVV10 relaxation in a fixed cell, 7 runs (36 atoms, 40 k-points, spin-polarised): from 2.1 min (3 steps) to 4.3 min (7 steps) on 16 vCPUs (AMD EPYC), summing to 22 min.", "r²SCAN+rVV10 single point with band energies, 3 runs (36 atoms, 40 k-points, bands at 27 k-points, spin-polarised): 1.9 to 2.3 min each on 16 vCPUs (AMD EPYC), summing to 6.2 min.", "Together these used 7.6 vCPU-hours."]}}